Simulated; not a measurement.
{"formula": "Pb2OF2", "space_group": "P4_2/nmc", "property": "Seebeck coefficient against doping and temperature", "of": {"carriers": "electrons"}, "method": {"name": "Boltzmann equation at a constant relaxation time, on r²SCAN's bands with spin–orbit coupling", "program": "The DFT code and BoltzTraP2 26.3.1", "known_error": "In our only tests with gaps over 1 eV in r²SCAN, on three oxides and TiCoSb, whose gaps reach 2.2 eV, it fell short of all 14 measured coefficients, typically by a third. Our checks add no k-points between the lines that a note describes, so a value can occasionally be off by several times what they show, above all where many bands cross near an edge, as in a supercell."}, "notes": ["Each mass is that of one parabolic band with as many electrons and the same conductivity or Seebeck coefficient.", "The values without an axis are for grains of all orientations side by side.", "While one sign of carrier conducts, the coefficient depends on how the relaxation time changes with energy, and not on its length. The second set of values has scattering in proportion to the density of states, which in doped crystals missed measurements by more, nearly always falling short, and sometimes had the wrong sign.", "The highest power factor is sought among the dopings of 10¹⁷ to 10²¹ per cm³ that give the coefficient the carriers' own sign, and leave the Fermi level within 0.5 eV of the gap.", "Doping only moves the Fermi level in the static crystal's bands, which is crude at 10²¹ per cm³. Phonon drag and polarons are left out, and whether the crystal can be so doped or so heated isn't calculated.", "The remaining notes are on the crystal's structure and ground state.", "The gap in r²SCAN is typically 20 to 30% too narrow, by our tests.", "With spin–orbit coupling a gap in r²SCAN is usually too narrow, so it needn't be nearer the real one than the gap without."], "caution": "The crystal's structure or ground state is in some doubt; see the notes after the results.", "values": {"net_doping_per_cm3": [1e+18, 1e+19, 1e+20, 1e+21], "seebeck_coefficient_microvolt_per_K": {"300 K": [-429, -237, -83, -20], "600 K": [-522, -326, -148, -40], "900 K": [-578, -381, -194, -60]}, "seebeck_coefficient_with_scattering_by_density_of_states_microvolt_per_K": {"300 K": [-381, -191, -51, 1], "600 K": [-468, -273, -100, 1], "900 K": [-519, -322, -138, -3]}, "seebeck_coefficient_by_axis_microvolt_per_K": {"a": {"300 K": [-430, -238, -84, -20], "600 K": [-524, -327, -149, -39], "900 K": [-579, -382, -195, -57]}, "c": {"300 K": [-426, -233, -80, -22], "600 K": [-517, -320, -142, -47], "900 K": [-574, -377, -191, -77]}}, "conductivity_over_relaxation_time_1e18_per_ohm_m_s": {"300 K": [0.047, 0.46, 4.3, 30], "600 K": [0.044, 0.43, 4.1, 29], "900 K": [0.041, 0.4, 3.9, 27]}, "conductivity_over_relaxation_time_by_axis_1e18_per_ohm_m_s": {"a": {"300 K": [0.055, 0.55, 5.2, 36], "600 K": [0.052, 0.52, 5.0, 35], "900 K": [0.049, 0.49, 4.7, 33]}, "c": {"300 K": [0.029, 0.28, 2.5, 16], "600 K": [0.026, 0.26, 2.4, 16], "900 K": [0.024, 0.23, 2.2, 16]}}, "fermi_level_above_the_conduction_band_bottom_eV": {"300 K": [-0.06, 0.0, 0.12, 0.47], "600 K": [-0.18, -0.06, 0.1, 0.46], "900 K": [-0.33, -0.15, 0.06, 0.44]}, "conductivity_mass_in_electron_masses": {"300 K": [0.6, 0.61, 0.65, 0.95], "600 K": [0.65, 0.65, 0.68, 0.99], "900 K": [0.7, 0.7, 0.73, 1.0]}, "seebeck_mass_in_electron_masses": {"300 K": [0.61, 0.61, 0.63, 0.67], "600 K": [0.63, 0.63, 0.64, 0.67], "900 K": [0.64, 0.64, 0.65, 0.69]}, "highest_power_factor_over_relaxation_time_1e10_W_per_m_K2_s": {"300 K": 3.3, "600 K": 9.0, "900 K": 16}, "doping_at_that_power_factor_per_cm3": {"300 K": 4e+19, "600 K": 1e+20, "900 K": 2e+20}, "seebeck_coefficient_at_that_power_factor_microvolt_per_K": {"300 K": -133, "600 K": -137, "900 K": -145}, "gap_of_these_bands_eV": 3.15}, "structure": {"origin_choice": 2, "cell": {"a": 8.199, "c": 5.726}, "sites": [["Pb", "8g", 0.25, 0.0263, 0.0575], ["O", "4d", 0.25, 0.25, 0.3362], ["F", "8f", 0.5387, 0.4613, 0.25]], "relaxed_in": "r²SCAN", "starting_structure": "a measured one from the Crystallography Open Database"}, "ground_state": {"method": "r²SCAN", "program": "dft", "energy_above_hull_meV_per_atom": 0, "magnetic_order": "none"}, "notes_on_the_results": {"notes": ["The bands have a gap of 3.15 eV, against a gap of 3.30 eV without spin–orbit coupling.", "Within 0.3 eV of their bottom, the conduction bands have minima at Γ (one valley).", "The sums count the calculated bands' states within 1.2 eV of the band edges, with BoltzTraP2's limit on the Fermi function's argument (fd._FD_XMAX) set to 60. For the second set, our script finds the mean squared velocity at each energy in bins of 0.005 meV, on up to eight randomly shifted k-meshes.", "BoltzTraP2 interpolated the bands from 354 k-points that symmetry leaves distinct, and misses further points near the edges by about 2 meV. The crystal's lattice planes lie up to 8.2 Å apart, so each k-point near a band edge was put on a line of 20 across the zone, at right angles to those planes. As a check, the sums were repeated with lines of half as many, with other random shifts. That changes the given tables of Seebeck coefficients and conductivities by 3% or less, with a coefficient's size taken as at least 86 μV/K and at most 500.", "The remaining notes are on the crystal's structure and ground state.", "Learned potentials relaxed some other structures of this formula and put them higher, and DFT didn't calculate them, so one may still be lower."]}, "run_times": {"this_property": ["r²SCAN+SOC single point with band energies, 2 runs (20 atoms, 24 k-points): 22 s (bands at 24 k-points) and 34 s (bands at 96 k-points) on 16 vCPUs.", "r²SCAN+SOC single point with band energies, 2 runs (20 atoms, 24 k-points, bands at 138 k-points): 93 s to 2.8 min each on 16 vCPUs (Intel Xeon).", "BoltzTraP2, band interpolation and Boltzmann transport, 2 runs (20 atoms, 14 bands): 16 s (354 irreducible k-points) and 18 s (154 irreducible k-points) on 4 vCPUs (AMD EPYC).", "BoltzTraP2, band interpolation and search for valleys (20 atoms, 14 bands, 84 irreducible k-points): 2 s on 4 vCPUs (Intel Xeon).", "Together these used 86 vCPU-minutes."]}}